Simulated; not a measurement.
{"formula": "La2Ni6AlSi", "space_group": "C2/m", "property": "relaxed structure and formation energy", "method": {"name": "r²SCAN", "program": "dft", "known_error": "On alloys and other crystals with few anions or none in our tests, it missed measured formation enthalpies by 0.05 eV per atom and volumes by 1.5% on average. Its competing phases and elements may have used any of our builds. Put on one zero, their energies agreed within 0.13 meV per atom in nine of ten, but about one magnetic run in fifty ended in another state."}, "notes": ["A learned potential took the relaxation's first steps, and DFT finished it. No distortion of lower symmetry was looked for, except any that an order of spins or orbitals brings, so the crystal may be unstable against one.", "The hull is built from a list of measured and predicted phases of these elements, in the same method. Most of those were relaxed by a learned potential and then loosely by DFT, which in a few left the potential's cell as it was.", "In our tests the cohesive energies of 22 transition metals missed by 0.4 eV per atom on average, and a compound carries its elements' errors in proportion.", "The states at the Fermi level are averaged over about 0.1 eV.", "A label such as Ni1 counts that element's sites, in the structure's order.", "The formation energy is relative to double hcp La, ferromagnetic fcc Ni, fcc Al and diamond Si.", "Our list of phases has no other structure of this formula, so none was compared."], "structure": {"cell": {"a": 11.235, "b": 5.008, "c": 7.85, "beta": 131.15}, "sites": [["La", "4i", 0.245, 0, 0.7966], ["Ni", "4i", 0.2502, 0, 0.4031], ["Ni", "8j", 0.0274, 0.251, 0.2837], ["Al", "2a", 0, 0, 0], ["Si", "2d", 0, 0.5, 0.5]], "relaxed_in": "r²SCAN", "before_relaxation": {"source": "a calculated one from the Alexandria database", "space_group": "C2/m", "cell": {"a": 11.287, "b": 5.054, "c": 7.912, "beta": 131.37}, "sites": [["La", "4i", 0.2452, 0, 0.7938], ["Ni", "4i", 0.2501, 0, 0.4033], ["Ni", "8j", 0.0235, 0.2507, 0.2798], ["Al", "2a", 0, 0, 0], ["Si", "2d", 0, 0.5, 0.5]]}}, "values": {"formation_energy_eV_per_atom": -0.43, "energy_above_hull_meV_per_atom": 85, "cohesive_energy_eV_per_atom": 4.83, "band_gap_eV": 0.0, "states_at_fermi_level_per_eV_per_atom": 0.65, "unenhanced_sommerfeld_coefficient_mJ_per_K2_per_mol_of_atoms": 1.52, "density_g_per_cm3": 6.84, "volume_Å3_per_atom": 16.63, "magnetic_order": "none", "dimensions_of_bonding": 3, "is_polar": false, "nearest_neighbours_Å": {"Ni–Si": 2.29, "Ni–Ni": 2.37, "Ni–Al": 2.39, "La–Ni": 2.97}, "neighbours": {"La": "11 Ni at 2.97 to 3.29 Å, 2 Si at 3.29 Å, 2 Al at 3.32 Å and 2 La at 4.00 Å [1 more Al at 3.99 Å]", "Ni1": "6 Ni (2 at 2.37, 2 at 2.40 and 2 at 2.93 Å), 1 Si at 2.38 Å, 1 Al at 2.49 Å and 3 La (2 at 2.97 and 1 at 3.13 Å)", "Ni2": "1 Si at 2.29 Å, 4 Ni at 2.37 to 2.51 Å, 1 Al at 2.39 Å and 4 La at 2.97 to 3.29 Å", "Al": "6 Ni (4 at 2.39 and 2 at 2.49 Å) and 4 La at 3.32 Å", "Si": "6 Ni (4 at 2.29 and 2 at 2.38 Å) and 4 La at 3.29 Å"}, "lowest_mixture_of_other_formulas": [{"formula": "LaNi4Al", "space_group": "Cmmm", "share_of_atoms": 0.6, "formation_energy_eV_per_atom": -0.419, "structure_is_from": "the Materials Project"}, {"formula": "LaNi2Si", "space_group": "R-3m", "share_of_atoms": 0.4, "formation_energy_eV_per_atom": -0.661}], "energy_above_that_mixture_meV_per_atom": 85}, "notes_on_the_results": {"notes": ["No lower state came from starting with parallel or opposed spins."]}, "run_times": {"relaxation_and_ground_state": ["The learned potential PET-OMat, first guess at the structure, which DFT may not use (10 atoms): 8 s on 4 vCPUs (Intel Xeon).", "r²SCAN single point, 3 runs (10 atoms): from 18 s (200 k-points, light settings) to 28 s (240 k-points, light settings) on 4 vCPUs (Intel Xeon), summing to 69 s.", "r²SCAN single point, 9 runs: from 9 s (10 atoms, 560 k-points) to 33 s (20 atoms, 100 k-points, spin-polarised, light settings) on 16 vCPUs, summing to 2.5 min.", "r²SCAN relaxation (10 atoms, 256 k-points, 5 steps): 21 s on 16 vCPUs (Intel Xeon).", "r²SCAN single point with band energies (10 atoms, 288 k-points, bands at 368 k-points): 14 s on 16 vCPUs (AMD EPYC).", "Together these used 55 vCPU-minutes."]}}